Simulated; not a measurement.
{"formula": "EuGa2Sb2O7", "space_group": "R32", "property": "relaxed structure and formation energy", "method": {"name": "r²SCAN", "program": "dft", "known_error": "On oxides and halides in our tests, it missed measured formation enthalpies by 0.07 eV per atom and volumes by 1% on average. Its competing phases and elements may have used any of our builds. Put on one zero, their energies agreed within 0.13 meV per atom in nine of ten, but about one magnetic run in fifty ended in another state."}, "notes": ["A learned potential took the relaxation's first steps, and DFT finished it. No distortion of lower symmetry was looked for, except any that an order of spins or orbitals brings, so the crystal may be unstable against one.", "The values with spin–orbit coupling rest on a further run, with no atom moved and the spins started along c. All the others leave it out.", "The hull is built from a list of measured and predicted phases of these elements, in the same method. Most of those were relaxed by a learned potential and then loosely by DFT, which in a few left the potential's cell as it was.", "A label such as O1 counts that element's sites, in the structure's order.", "Our list of phases has no other structure of this formula, so none was compared.", "r²SCAN can make the volume of a compound of divalent Eu 5% too small.", "r²SCAN can choose the wrong magnetic order, or give one to a crystal that really has none."], "caution": "Some of these results are doubtful; see the notes after them.", "structure": {"cell": {"a": 5.402, "c": 23.702}, "sites": [["Eu", "3a", 0, 0, 0], ["Ga", "6c", 0, 0, 0.4242], ["Sb", "6c", 0, 0, 0.2227], ["O", "3b", 0, 0, 0.5], ["O", "18f", 0.0108, 0.3797, 0.9348]], "relaxed_in": "r²SCAN", "before_relaxation": {"source": "a calculated one from the Alexandria database", "space_group": "R32", "cell": {"a": 5.455, "c": 24.098}, "sites": [["Eu", "3a", 0, 0, 0], ["Ga", "6c", 0, 0, 0.4246], ["Sb", "6c", 0, 0, 0.2232], ["O", "3b", 0, 0, 0.5], ["O", "18f", 0.0096, 0.3761, 0.9349]]}}, "values": {"formation_energy_eV_per_atom": -1.99, "energy_above_hull_meV_per_atom": 77, "cohesive_energy_eV_per_atom": 4.73, "band_gap_eV": 0.07, "gap_is_direct": false, "least_direct_gap_eV": 0.11, "density_g_per_cm3": 5.38, "volume_Å3_per_atom": 16.64, "magnetic_order": "ferromagnetic", "kind_of_order_is_decided_in_this_method": false, "net_moment_μB_per_formula_unit": 6.99, "formation_energy_with_spin_orbit_eV_per_atom": -1.985, "band_gap_with_spin_orbit_eV": 0.0, "dimensions_of_bonding": 3, "is_polar": false, "nearest_neighbours_Å": {"Ga–O": 1.8, "Sb–O": 1.97, "Eu–O": 2.55}, "neighbours": {"Eu": "6 O at 2.55 Å [EuO₆ trigonal prism]", "Ga": "4 O (1 at 1.80 and 3 at 1.85 Å) [GaO₄ tetrahedron]", "Sb": "3 O at 1.97 Å [SbO₃ trigonal pyramid]", "O1": "2 Ga at 1.80 Å (180° apart)", "O2": "1 Ga at 1.85 Å, 1 Sb at 1.97 Å (Ga–O–Sb 111°) and 1 Eu at 2.55 Å"}, "shortest_distances_of_other_pairs_Å": {"Ga–Sb": 3.15, "Ga–Ga": 3.59, "Eu–Ga": 3.79}, "lowest_mixture_of_other_formulas": [{"formula": "Ga4Sb2O9", "space_group": "Pbam", "share_of_atoms": 0.5, "formation_energy_eV_per_atom": -1.862, "structure_is_by_analogy": true}, {"formula": "Eu5Sb3O14", "space_group": "R-3m", "share_of_atoms": 0.367, "formation_energy_eV_per_atom": -2.626, "structure_is_by_analogy": true}, {"formula": "Ga2O3", "space_group": "C2/m", "share_of_atoms": 0.083, "formation_energy_eV_per_atom": -2.087, "structure_is_from": "the Materials Project"}, {"formula": "Sb", "share_of_atoms": 0.05}], "energy_above_that_mixture_meV_per_atom": 77}, "notes_on_the_results": {"notes": ["Another state ties with parallel spins, which are shown by convention.", "The lowest orders that were compared lie within 1 meV per magnetic atom of each other, so in this method the crystal would order only below about 10 K, if at all, unless other pairs of spins couple more strongly.", "Through its 6 O, Eu shares corners with 6 Ga and 6 Sb. Through its 4 O, Ga shares corners with 3 Eu, 1 Ga (Ga–O–Ga 180°) and 3 Sb. Through its 3 O, Sb shares corners with 3 Eu and 3 Ga.", "The formation energy is relative to distorted bcc Eu (antiferromagnetic in r²SCAN), α-Ga, rhombohedral Sb and O₂ molecules.", "Going by its formulas, the lowest mixture of competing phases holds more trivalent Eu than the crystal does. r²SCAN binds that ion too weakly, and so puts the crystal too low against that mixture.", "The magnetic order is undecided, since the lowest states are too close to rank with confidence.", "The band gap runs from the top of the valence bands at Γ in the majority spin to the bottom of the conduction bands at a point near k = (0.34, 0.34, 0) in the other. The least direct gap within one spin lies at a point near k = (0.34, 0.34, 0). r²SCAN puts europium's filled 4f states too high, so the real gap may be much wider than r²SCAN's. Here k is in the reciprocal axes of the conventional cell.", "With spin–orbit coupling any gap is at most 0.03 eV."]}, "run_times": {"relaxation_and_ground_state": ["The learned potential PET-OMat, first guess at the structure, which DFT may not use (12 atoms): 6 s on 4 vCPUs (AMD EPYC).", "r²SCAN single point, 7 runs (spin-polarised): from 25 s (12 atoms, 49 k-points) to 70 s (12 atoms, 196 k-points) on 4 vCPUs (Intel Xeon), summing to 4.9 min.", "r²SCAN single point, 3 runs (24 atoms, spin-polarised): from 17 s (54 k-points, light settings) to 25 s (98 k-points) on 16 vCPUs (Intel Xeon), summing to 62 s.", "r²SCAN relaxation, 2 runs (12 atoms, spin-polarised): 10 s (196 k-points, 2 steps) and 20 s (108 k-points, 6 steps) on 16 vCPUs.", "r²SCAN single point with band energies, 2 runs (12 atoms, 196 k-points, spin-polarised): 19 s (bands at 25 k-points) and 20 s (bands at 91 k-points) on 16 vCPUs (Intel Xeon).", "r²SCAN single point with band energies (12 atoms, 108 k-points, bands at 13 k-points, spin-polarised): 38 s on 4 vCPUs (Intel Xeon).", "r²SCAN+SOC single point with band energies (12 atoms, 108 k-points, bands at 13 k-points): 32 s on 16 vCPUs (Intel Xeon).", "Together these used 66 vCPU-minutes."]}}